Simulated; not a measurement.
{"formula": "ScZrTe3", "space_group": "C2/m", "property": "Bader charges", "method": {"name": "r²SCAN+rVV10, with Bader's analysis of the density", "program": "our DFT code", "known_error": "In our tests on over 100 crystals, our DFT code's and VASP's mean charges of an element differed by 0.01 e in the median, and by about 0.3 e at most, in perchlorates, where our DFT code's match a calculation with all the electrons."}, "notes": ["A Bader charge is not an oxidation state: in a salt it's usually smaller, and in an alloy it also counts how the atoms share the space.", "Our own script averages the atoms' charges, and gives any maximum of the density on a bond between two like atoms of a non-metal or metalloid to those atoms.", "Electrons between the atoms, as in an electride, count as an atom's unless the density has a maximum there.", "The values leave out spin–orbit coupling."], "structure": {"cell": {"a": 7.049, "b": 12.272, "c": 7.079, "beta": 110.31}, "sites": [["Sc", "4g", 0, 0.1696, 0], ["Zr", "4h", 0, 0.3337, 0.5], ["Te", "4i", 0.2469, 0, 0.2483], ["Te", "8j", 0.249, 0.1594, 0.7496]], "relaxed_in": "r²SCAN+rVV10", "starting_structure": "a calculated one from the Alexandria database"}, "values": {"mean_charges_e": {"Sc": 1.62, "Zr": 1.69, "Te": -1.1}, "mean_basin_volumes_Å3": {"Sc": 11.8, "Zr": 15.6, "Te": 38.7}}, "ground_state": {"method": "r²SCAN+rVV10", "program": "our DFT code", "energy_above_hull_meV_per_atom": 76, "magnetic_order": "none"}, "run_times": {"this_property": ["Our DFT code, r²SCAN+rVV10 single point with Bader charges (10 atoms, 288 k-points): 20 s on 16 vCPUs (Intel Xeon)."]}}